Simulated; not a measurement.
{"formula": "NH6AsO4", "space_group": "I-42d", "property": "refractive index and optical absorption", "method": {"name": "r²SCAN by independent particles, moved to HSE06's gap, without excitons, local fields, phonons or spin–orbit coupling", "program": "dft", "known_error": "In our tests on 54 crystals with direct gaps over 1.2 eV, it missed the refractive index measured below the gap by 3% on average, while Abbe numbers were about a quarter too high, and absorption near the edge was often only half the measured."}, "notes": ["The onsets share the error of HSE06's gap. In our tests on 19 crystals other than halides to which it gave over 6 eV, HSE06 missed the measured gap, mostly an edge of absorption, by 0.65 eV on average, and was usually too narrow.", "The remaining notes are on the crystal's structure and ground state.", "The gap in r²SCAN is typically 20 to 30% too narrow, by our tests."], "caution": "The crystal's structure or ground state is in some doubt; see the notes after the results.", "structure": {"cell": {"a": 7.583, "c": 7.798}, "sites": [["N", "4a", 0, 0, 0], ["H", "8d", 0.3451, 0.25, 0.125], ["H", "16e", 0.0194, 0.6104, 0.3245], ["As", "4b", 0, 0, 0.5], ["O", "16e", 0.0916, 0.6604, 0.8718]], "relaxed_in": "r²SCAN", "starting_structure": "a calculated one from the Materials Project"}, "values": {"refractive_index_at_long_wavelengths": 1.57, "electronic_permittivity": 2.46, "refractive_index_at_589_nm": 1.58, "refractive_index_at_589_nm_by_polarisation": {"across c": 1.61, "along c": 1.53}, "birefringence_at_long_wavelengths": 0.071, "birefringence_at_589_nm": 0.074, "abbe_number": 62, "onset_of_direct_absorption_at_1_per_μm_eV": 6.73, "onset_above_band_gap_eV": 0.4, "onset_of_direct_absorption_at_10_per_μm_eV": 7.28, "direct_absorption_at_589_nm_per_μm": 0, "efficiency_of_an_ideal_solar_cell_0.5_μm_thick_by_direct_absorption_percent": 0.0}, "measured": ["Measured: refractive index 1.5217 (tetragonal, at 589 nm, along c).", "Measured: refractive index 1.58 (single crystal, in the basal plane, approximate, visible).", "Measured: refractive index 1.5296 (tetragonal, at 486 nm, along c).", "Measured: refractive index 1.5766 (tetragonal, at 589 nm, in the basal plane).", "Measured: refractive index 1.5101 (at 1000 nm, along c).", "Measured: refractive index 1.572 (at 656.3 nm, in the basal plane).", "Measured: refractive index 1.5754 (at 300 nm, along c)."], "ground_state": {"method": "r²SCAN", "program": "dft", "energy_above_hull_meV_per_atom": 34, "magnetic_order": "none"}, "notes_on_the_results": {"notes": ["Every transition is moved up by 1.28 eV, which makes the least direct gap 6.45 eV, as in HSE06. The band gap in HSE06 is 6.33 eV, and without phonons nothing is absorbed between the two.", "The transition across r²SCAN's least direct gap, at Γ, is weak: its Kane energy 2|p|²/m is 0.26 eV, as a mean over polarisations (0.39 across c and 0.00 along c). That is summed over the 3 transitions within about 0.03 eV of the lowest. The first transition at that point whose mean Kane energy is 1 eV or more lies 0.62 eV higher.", "Some polarisation reaches 1 per μm at 6.70 eV, and at 6.91 eV all of them do, a spread of 0.21 eV. By axis, it is first reached at 6.70 eV across c and 6.91 eV along c.", "Up to 13 eV, the mean ε₂, smoothed, has peaks of 1.8 at 8.3 eV and 2.9 at 10.7 eV.", "The remaining notes are on the crystal's structure and ground state.", "Learned potentials relaxed some other structures of this formula and put them higher, and DFT didn't calculate them, so one may still be lower."]}, "run_times": {"this_property": ["HSE06 single point with band energies (24 atoms, 3×3×3 k-mesh, bands at 5 k-points): 25 s on 16 vCPUs (AMD EPYC).", "r²SCAN single point with independent-particle optics, 2 runs (24 atoms, 72 k-points): 15 s (1 k-point for the optics, 39 empty bands) and 2.9 min (57 empty bands) on 4 vCPUs (AMD EPYC).", "Together these used 19 vCPU-minutes."]}}